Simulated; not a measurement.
{"formula": "KAlSiO4", "space_group": "P6_3", "property": "Seebeck coefficient against doping and temperature", "of": {"carriers": "holes"}, "method": {"name": "Boltzmann equation at a constant relaxation time, on HSE06's bands with spin–orbit coupling, as our own script fitted them to its levels and r²SCAN's", "program": "The DFT code and BoltzTraP2 26.3.1", "known_error": "In our only tests with gaps over 1 eV in r²SCAN, on three oxides and TiCoSb, whose gaps reach 2.2 eV, it fell short of all 14 measured coefficients, typically by a third. Our checks add no k-points between the lines that a note describes, so a value can occasionally be off by several times what they show, above all where many bands cross near an edge, as in a supercell."}, "notes": ["Each mass is that of one parabolic band with as many holes and the same conductivity or Seebeck coefficient.", "The values without an axis are for grains of all orientations side by side.", "While one sign of carrier conducts, the coefficient depends on how the relaxation time changes with energy, and not on its length. The second set of values has scattering in proportion to the density of states, which in doped crystals missed measurements by more, nearly always falling short, and sometimes had the wrong sign.", "Doping only moves the Fermi level in the static crystal's bands, which is crude at 10²¹ per cm³. Phonon drag and polarons are left out, and whether the crystal can be so doped or so heated isn't calculated.", "The remaining notes are on the crystal's structure and ground state.", "The gap in r²SCAN is typically 20 to 30% too narrow, by our tests."], "caution": "Some of these results are doubtful; see the notes after them.", "structure": {"cell": {"a": 5.147, "c": 8.777}, "sites": [["K", "2a", 0, 0, 0], ["Al", "2b", "1/3", "2/3", 0.1929], ["Si", "2b", "1/3", "2/3", 0.8108], ["O", "2b", "1/3", "2/3", 0.9951], ["O", "6c", 0.0149, 0.6239, 0.7527]], "relaxed_in": "r²SCAN", "starting_structure": "a calculated one from the Materials Project"}, "values": {"net_doping_per_cm3": [1e+18, 1e+19, 1e+20, 1e+21], "seebeck_coefficient_microvolt_per_K": {"300 K": [703, 505, 314, 155], "600 K": [808, 610, 412, 221], "900 K": [842, 644, 445, 248]}, "seebeck_coefficient_with_scattering_by_density_of_states_microvolt_per_K": {"300 K": [605, 408, 218, 82], "600 K": [754, 556, 361, 190], "900 K": [817, 619, 421, 233]}, "seebeck_coefficient_by_axis_microvolt_per_K": {"a": {"300 K": [668, 470, 277, 113], "600 K": [770, 571, 374, 186], "900 K": [816, 618, 420, 225]}, "c": {"300 K": [719, 522, 330, 169], "600 K": [819, 621, 423, 230], "900 K": [848, 650, 452, 253]}}, "conductivity_over_relaxation_time_1e18_per_ohm_m_s": {"300 K": [0.01, 0.1, 0.99, 8.1], "600 K": [0.0074, 0.074, 0.73, 6.9], "900 K": [0.0065, 0.065, 0.65, 6.3]}, "conductivity_over_relaxation_time_by_axis_1e18_per_ohm_m_s": {"a": {"300 K": [0.0048, 0.048, 0.45, 3.0], "600 K": [0.0025, 0.025, 0.25, 2.1], "900 K": [0.0019, 0.019, 0.19, 1.7]}, "c": {"300 K": [0.021, 0.21, 2.1, 18], "600 K": [0.017, 0.17, 1.7, 16], "900 K": [0.016, 0.16, 1.6, 15]}}, "fermi_level_below_the_valence_band_top_eV": {"300 K": [-0.14, -0.08, -0.02, 0.06], "600 K": [-0.35, -0.23, -0.11, 0.02], "900 K": [-0.58, -0.41, -0.23, -0.04]}, "conductivity_mass_in_electron_masses": {"300 K": [2.8, 2.8, 2.9, 3.5], "600 K": [3.8, 3.8, 3.9, 4.1], "900 K": [4.3, 4.3, 4.4, 4.5]}, "seebeck_mass_in_electron_masses": {"300 K": [5.1, 5.1, 5.3, 6.4], "600 K": [5.7, 5.7, 5.7, 5.7], "900 K": [5.0, 5.0, 4.9, 4.8]}, "highest_power_factor_over_relaxation_time_1e10_W_per_m_K2_s": {"300 K": 19, "600 K": 33, "900 K": 38}, "doping_at_that_power_factor_per_cm3": {"300 K": 1e+21, "600 K": 1e+21, "900 K": 1e+21}, "seebeck_coefficient_at_that_power_factor_microvolt_per_K": {"300 K": 155, "600 K": 221, "900 K": 248}, "gap_of_these_bands_eV": 6.34}, "ground_state": {"method": "r²SCAN", "program": "dft", "energy_above_hull_meV_per_atom": 0, "magnetic_order": "none"}, "notes_on_the_results": {"notes": ["The bands are r²SCAN's, corrected by a fit to HSE06's own levels at 40 k-points. Near the edges the fit misses a point that is left out of it by about 1 meV, on average.", "The bands have a gap of 6.34 eV, against a gap of 5.22 eV in r²SCAN with spin–orbit coupling.", "Within 0.3 eV of their top, the valence bands have maxima at a point near k = (0, 0, 0.25) (2 valleys), at M (3 valleys, 0.08 eV lower), at Γ (one valley, in one spin–orbit branch, 0.13 eV lower) and at A (one valley, 0.14 eV lower). Here k is in the reciprocal axes of the conventional cell. Valleys with a barrier of under 15 meV between them count as one. Where the coupling parts the spins, a valley that is named for a point may lie beside it. Where two bands cross, the interpolation can make the crossing look like a valley.", "The sums count the calculated bands' states within 1.2 eV of the band edges, with BoltzTraP2's limit on the Fermi function's argument (fd._FD_XMAX) set to 60. For the second set, our script finds the mean squared velocity at each energy in bins of 0.005 meV, on up to eight randomly shifted k-meshes.", "BoltzTraP2 interpolated the bands from 275 k-points that symmetry leaves distinct, and misses further points near the edges by about 2 meV. The crystal's lattice planes lie up to 8.8 Å apart, so each k-point near a band edge was put on a line of 20 across the zone, at right angles to those planes. As a check, the sums were repeated with lines of half as many, and with a Fourier series that is smoother from one line to the next, each time with other random shifts. That changes the given tables of Seebeck coefficients and conductivities by 3% or less, with a coefficient's size taken as at least 86 μV/K and at most 500.", "The highest power factor is sought among the dopings of 10¹⁷ to 10²¹ per cm³ that give the coefficient the carriers' own sign, and leave the Fermi level within 0.5 eV of the gap. At 300, 600 and 900 K it is still rising at one of those limits."]}, "run_times": {"this_property": ["r²SCAN+SOC single point with band energies, 4 runs (14 atoms, 75 k-points): from 10 s (bands at 8 k-points) to 27 s (bands at 56 k-points) on 16 vCPUs (Intel Xeon), summing to 63 s.", "Gaussian-process model of a hybrid's correction to the bands, 3 runs: 1 to 2 s each on 4 vCPUs (AMD EPYC), summing to 4 s.", "HSE06+SOC single point with band energies, 2 runs (14 atoms, 32 k-points, light settings): 5.2 min (bands at 14 k-points) and 6.2 min (bands at 18 k-points) on 16 vCPUs (Intel Xeon).", "r²SCAN+SOC single point with band energies, 2 runs (14 atoms, 75 k-points, bands at 107 k-points): 35 to 82 s each on 16 vCPUs (Intel Xeon).", "BoltzTraP2, band interpolation and Boltzmann transport, 3 runs (14 atoms, 16 bands): from 36 s (275 irreducible k-points) to 46 s (185 irreducible k-points) on 4 vCPUs (AMD EPYC), summing to 2.0 min.", "BoltzTraP2, band interpolation and search for valleys (14 atoms, 16 bands, 67 irreducible k-points): 4 s on 4 vCPUs (AMD EPYC).", "Together these used 4.0 vCPU-hours."]}}